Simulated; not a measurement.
{"series": "The resistance of grain boundaries in Cu (fcc): the misorientation of the (111) twin, on other planes through [1-10]", "what_changes": "the plane's inclination to (111). A member keeps its usual name, which may be another description of the same boundary.", "about": "These values are gathered from the members' own records, and the series may have further members that aren't given here. A pair of members is compared in the methods that have both. The methods disagree on it if two put it in opposite orders, each by more than any stated margin, and it's otherwise too close to tell if one is within that margin. Signs are counted likewise. A percentage is null where the mean size is within the margin. Agreement between methods doesn't show that they're right.", "quantities": [{"quantity": "the specific resistance at 300 K, in fΩ m²", "methods_and_checks": ["Landauer transmission from plane-wave DFT, in r²SCAN, PBEsol and LAK (the meta-GGA of Lebeda, Aschebrock and Kümmel), across one flat, ordered boundary that r²SCAN relaxed from potentials' proposals. The resistance leaves out the perfect crystals' ballistic one. This method missed its lab check. As a share of what measured polycrystals show for each boundary crossed, which is itself uncertain by up to twofold, the median resistance of clean coincidence boundaries was about 90% in Al, 20% in Cu and 20% in Ni. Against less certain measurements it was about 50% in Au and 80% in Mo. Aluminium's coherent twin resisted 9 times as much as in its one measurement, in each of two programs. Earlier studies by this method missed too, as real boundaries in bulk metals resisted more than the calculated ones."], "members": [{"member": "Σ3 (111)[1-10] symmetric tilt boundary, at 0°", "r²SCAN": 0.0266, "PBEsol": 0.0287, "LAK": 0.0271}, {"member": "Σ3 (552)/(112)[1-10] asymmetric tilt boundary, at 19.5°", "r²SCAN": 0.095, "PBEsol": 0.0944, "LAK": 0.0979}, {"member": "Σ3 (331)/(5 5 11)[1-10] asymmetric tilt boundary, at 22.0°", "r²SCAN": 0.0954, "PBEsol": 0.0946, "LAK": 0.0989}, {"member": "Σ3 (771)/(113)[1-10] asymmetric tilt boundary, at 29.5°", "r²SCAN": 0.0963, "PBEsol": 0.095, "LAK": 0.1}, {"member": "Σ3 (110)/(114)[1-10] asymmetric tilt boundary, at 35.3°", "r²SCAN": 0.0971, "PBEsol": 0.0963, "LAK": 0.1}, {"member": "Σ3 (11 11 -1)/(115)[1-10] asymmetric tilt boundary, at 38.9°", "r²SCAN": 0.105, "PBEsol": 0.104, "LAK": 0.107}, {"member": "Σ3 (55-1)/(117)[1-10] asymmetric tilt boundary, at 43.3°", "r²SCAN": 0.105, "PBEsol": 0.105, "LAK": 0.108}, {"member": "Σ3 (33-1)/(1 1 13)[1-10] asymmetric tilt boundary, at 48.5°", "r²SCAN": 0.114, "PBEsol": 0.114, "LAK": 0.118}, {"member": "Σ3 (22-1)/(001)[1-10] asymmetric tilt boundary, at 54.7°", "r²SCAN": 0.126, "PBEsol": 0.126, "LAK": 0.128}, {"member": "Σ3 (11 11 -7)/(-1 -1 17)[1-10] asymmetric tilt boundary, at 59.5°", "r²SCAN": 0.12, "PBEsol": 0.12, "LAK": 0.122}, {"member": "Σ3 (77-5)/(-1 -1 11)[1-10] asymmetric tilt boundary, at 62.1°", "note": "The bicrystal in which it was searched was distorted even in its grains' middles, so thicker grains may have another form.", "r²SCAN": 0.121, "PBEsol": 0.121, "LAK": 0.123}, {"member": "Σ3 (55-4)/(-1-18)[1-10] asymmetric tilt boundary, at 64.8°", "r²SCAN": 0.118, "PBEsol": 0.118, "LAK": 0.121}, {"member": "Σ3 (11-1)/(-1-15)[1-10] asymmetric tilt boundary, at 70.5°", "note": "A lower candidate was set aside, since its grains had distorted to their middles or its relaxation hadn't ended.", "r²SCAN": 0.12, "PBEsol": 0.12, "LAK": 0.122}, {"member": "Σ3 (44-5)/(-2-27)[1-10] asymmetric tilt boundary, at 76.7°", "r²SCAN": 0.12, "PBEsol": 0.121, "LAK": 0.123}, {"member": "Σ3 (55-7)/(-1-13)[1-10] asymmetric tilt boundary, at 80.0°", "r²SCAN": 0.117, "PBEsol": 0.118, "LAK": 0.119}, {"member": "Σ3 (7 7 -11)/(-5 -5 13)[1-10] asymmetric tilt boundary, at 83.3°", "note": "A lower candidate was set aside, since its grains had distorted to their middles or its relaxation hadn't ended.", "r²SCAN": 0.113, "PBEsol": 0.113, "LAK": 0.117}, {"member": "Σ3 (112)[1-10] symmetric tilt boundary, at 90°", "r²SCAN": 0.105, "PBEsol": 0.104, "LAK": 0.109}], "agreement": {"margin": 0.005, "all methods": {"on_each_member's_sign": {"agree": 17, "disagree": 0}, "on_each_pair's_order": {"agree": 99, "disagree": 0, "too_close_to_tell": 37}}, "PBEsol against r²SCAN": {"on_each_member's_sign": {"agree": 17, "disagree": 0}, "on_each_pair's_order": {"agree": 105, "disagree": 0, "too_close_to_tell": 31}, "mean_difference": -8.24e-05, "mean_absolute_difference_as_percent_of_the_mean_size": 0.5, "mean_absolute_difference_in_changes_between_members_as_percent_of_their_mean_size": 4.4}, "LAK against r²SCAN": {"on_each_member's_sign": {"agree": 17, "disagree": 0}, "on_each_pair's_order": {"agree": 99, "disagree": 0, "too_close_to_tell": 37}, "mean_difference": 0.00274, "mean_absolute_difference_as_percent_of_the_mean_size": 2.6, "mean_absolute_difference_in_changes_between_members_as_percent_of_their_mean_size": 5.2}}}]}